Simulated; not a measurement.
{"formula": "CeFe2Ge2", "space_group": "I4/mmm", "property": "optical response and colour of a metal", "method": {"name": "r²SCAN", "program": "dft", "known_error": "In our tests on 21 metals, its reflectance near 633 nm missed the measured one by 4 percentage points in the median, but by 19 to 28 in copper, TiN and AuAl₂, and in an earlier test by 38 in VN."}, "notes": ["The spectrum is that of independent particles, without local fields or spin–orbit coupling. The free electrons' damping isn't calculated, but taken as 0.1 eV. The transitions between bands are smeared by 0.1 eV, and their lifetimes, which would smooth peaks and dips, are left out.", "A reflectance is a flat surface's at normal incidence, and the colour is that of its mirror reflection in daylight. They and ε are means over polarisations. The film is free-standing and has that mean ε, and the sunlight is AM1.5G. The sphere is far smaller than the wavelength, and a value for a range is a mean over photon energy.", "These are the figures of the magnetic order that is given, and can change much with that order. The plasma energy and colour can be far off if the moments are false. Correlation, which makes the electrons of a narrow f band heavier, is left out, so the real plasma energies are probably lower. r²SCAN misplaces the f levels of Ce, so the transitions from or to them are unreliable.", "The lowest plasmon is taken as the first energy at which ε₁ rises through zero with an ε₂ under 2, or under 5 if that zero is sharp. The strongest peak of energy loss can lie far higher. Over 8 eV ε₁ often grazes zero, so the plasmon can be many eV wide, and another zero could have counted. Its energy hasn't been tested against measurement.", "The remaining notes are on the crystal's structure and ground state.", "r²SCAN leaves the 4f electron of trivalent Ce at the Fermi level, which can make an insulator a metal. A partly filled 4f shell has several states in r²SCAN, and a calculation can end in one that is up to 0.1 eV per atom above the lowest. r²SCAN puts the magnetic metals Cr, Fe and Co too low in energy beside many of their compounds, so one that has been made can seem unstable, most of all where that element is among its competing phases.", "r²SCAN can give a metal moments that are too large, or that the real one lacks, and can choose the wrong order."], "values": {"unscreened_plasma_energy_of_free_electrons_eV": 2.29, "least_unscreened_plasma_energy_over_polarisations_eV": 1.91, "polarisation_of_plasmon_and_onset": "across c", "lowest_plasmon_eV": 16.01, "interband_onset_eV": null, "reflectance_percent": {"450 nm": 43, "550 nm": 49, "633 nm": 52, "650 nm": 53}, "permittivity_at_633_nm": {"ε1": 0.03, "ε2": 18}, "interband_ε2": {"0.5 eV": 45, "0.75 eV": 47, "1 eV": 38, "1.25 eV": 31, "1.5 eV": 24, "2 eV": 18, "3 eV": 10, "5 eV": 10}, "colour_CIELAB": {"L*": 75, "a*": 0, "b*": 7, "C*": 7}, "sunlight_absorbed_by_an_opaque_piece_percent": 47, "daylight_through_a_10_nm_film_percent": 29, "width_of_hyperbolic_range_eV": 0.0, "absorption_of_a_small_sphere_in_water_um2_per_um3": {"400 to 700 nm": 18, "700 to 1350 nm": 5.1}, "mean_interband_ε2_from_800_to_2500_nm": 38}, "structure": {"cell": {"a": 3.998, "c": 11.011}, "sites": [["Ce", "2a", 0, 0, 0], ["Fe", "4d", 0, 0.5, 0.25], ["Ge", "4e", 0, 0, 0.3825]], "relaxed_in": "r²SCAN", "starting_structure": "a calculated one from the Materials Project"}, "ground_state": {"method": "r²SCAN", "program": "dft", "energy_above_hull_meV_per_atom": 2, "magnetic_order": "ferromagnetic"}, "notes_on_the_results": {"notes": ["The free electrons' plasma energy is 2.29 eV (2.5 across c and 1.9 along c). The plasmon is given for light polarised across c, where the crystal conducts best. That polarisation's ε₁ first rises through zero at 0.34 eV, but with an ε₂ of 35 that is too damped to count as a plasmon. The lowest zero that is sharp, or has little loss, is the plasmon at 16.01 eV.", "Up to 8 eV, the mean ε₂ of the transitions between bands has a local peak of 53 at 0.6 eV. For light polarised across c, the ε₂ of the transitions between bands is already over 1 at 0.3 eV, the lowest energy that is looked at, so no onset is given. A clear window, in which it stays under 1 just above the plasmon, is looked for only where the plasmon lies under 5 eV.", "At 633 nm, by axis, ε is 0.30 + 20i across c and −0.51 + 15i along c. Depending on the polarisation, it reflects 53% across c and 50% along c, a contrast of 3 points.", "The absorption of a small sphere of it in water has no strong, clear peak between 0.5 and 5 eV, but rises to 40 μm² per μm³ by 5 eV. The sphere's plasmon needs ε₁ near −3.5 and a small ε₂.", "From 0.71 eV to 2.00 eV, ε₁ is negative for one polarisation and positive for another, and that is the widest of several such stretches. But to count as hyperbolic it has to be larger in size than ε₂ in both, and no such range is 0.05 eV wide. Within that stretch it comes nearest at 0.84 eV, where ε is 24 + 39i across c and −13 + 56i along c."]}, "run_times": {"this_property": ["r²SCAN single point with independent-particle optics (5 atoms, 972 k-points, 49 empty bands, spin-polarised): 23 min on 4 vCPUs (AMD EPYC)."]}}